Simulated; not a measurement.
{"formula": "SrYRh2", "space_group": "P4/mmm", "property": "relaxed structure and formation energy", "method": {"name": "r²SCAN", "program": "dft", "known_error": "On alloys and other crystals with few anions or none in our tests, it missed measured formation enthalpies by 0.05 eV per atom and volumes by 1.5% on average. Its competing phases and elements may have used any of our builds. Put on one zero, their energies agreed within 0.13 meV per atom in nine of ten, but about one magnetic run in fifty ended in another state."}, "notes": ["A learned potential took the relaxation's first steps, and DFT finished it. No distortion of lower symmetry was looked for, except any that an order of spins or orbitals brings, so the crystal may be unstable against one.", "The hull is built from a list of measured and predicted phases of these elements, in the same method. Most of those were relaxed by a learned potential and then loosely by DFT, which in a few left the potential's cell as it was.", "In our tests the cohesive energies of 22 transition metals missed by 0.4 eV per atom on average, and a compound carries its elements' errors in proportion.", "The states at the Fermi level are averaged over about 0.1 eV.", "The formation energy is relative to fcc Sr (ferromagnetic in r²SCAN, unlike the real metal; the moments lower that metal by about 8 meV per Sr atom), hcp Y (ferromagnetic in r²SCAN, unlike the real metal; the moments lower that metal by about 40 meV per Y atom) and fcc Rh.", "Our list of phases has no other structure of this formula, so none was compared."], "values": {"formation_energy_eV_per_atom": -0.5, "energy_above_hull_meV_per_atom": 100, "cohesive_energy_eV_per_atom": 4.7, "band_gap_eV": 0.0, "states_at_fermi_level_per_eV_per_atom": 0.41, "unenhanced_sommerfeld_coefficient_mJ_per_K2_per_mol_of_atoms": 0.98, "density_g_per_cm3": 7.37, "volume_Å3_per_atom": 21.54, "magnetic_order": "none", "dimensions_of_bonding": 3, "is_polar": false, "nearest_neighbours_Å": {"Y–Rh": 2.9, "Sr–Rh": 3.18}, "neighbours": {"Sr": "8 Rh at 3.18 Å, 4 Sr at 3.46 Å and 2 Y at 3.60 Å", "Y": "8 Rh at 2.90 Å, 4 Y at 3.46 Å and 2 Sr at 3.60 Å", "Rh": "4 Y at 2.90 Å, 5 Rh (1 at 3.12 and 4 at 3.46 Å) and 4 Sr at 3.18 Å"}, "lowest_mixture_of_other_formulas": [{"formula": "YRh2", "space_group": "Fd-3m", "share_of_atoms": 0.625, "formation_energy_eV_per_atom": -0.774, "structure_is_from": "the Materials Project"}, {"formula": "Sr6Rh", "space_group": "Pnma", "share_of_atoms": 0.292, "formation_energy_eV_per_atom": -0.149, "structure_is_from": "Alexandria"}, {"formula": "YRh", "space_group": "Pm-3m", "share_of_atoms": 0.083, "formation_energy_eV_per_atom": -0.874, "structure_is_from": "the Materials Project"}], "energy_above_that_mixture_meV_per_atom": 100}, "structure": {"cell": {"a": 3.459, "c": 7.202}, "sites": [["Sr", "1a", 0, 0, 0], ["Y", "1b", 0, 0, 0.5], ["Rh", "2h", 0.5, 0.5, 0.2833]], "relaxed_in": "r²SCAN", "before_relaxation": {"source": "a calculated one from the Alexandria database", "space_group": "P4/mmm", "cell": {"a": 3.487, "c": 7.231}, "sites": [["Sr", "1a", 0, 0, 0], ["Y", "1b", 0, 0, 0.5], ["Rh", "2h", 0.5, 0.5, 0.282]]}}, "notes_on_the_results": {"notes": ["No lower state came from starting with parallel spins."]}, "run_times": {"relaxation_and_ground_state": ["The learned potential PET-MAD, first guess at the structure, which DFT may not use (4 atoms): 11 s on 4 vCPUs (AMD EPYC).", "r²SCAN single point, 4 runs (4 atoms): from 5 s (384 k-points, light settings) to 9 s (384 k-points, spin-polarised, light settings) on 4 vCPUs (Intel Xeon), summing to 29 s.", "r²SCAN relaxation (4 atoms, 432 k-points, 5 steps): 12 s on 4 vCPUs (Intel Xeon).", "r²SCAN relaxation (4 atoms, 2,352 k-points, 6 steps): 9 s on 16 vCPUs (AMD EPYC).", "r²SCAN single point with band energies (4 atoms, 512 k-points, bands at 228 k-points): 11 s on 4 vCPUs (Intel Xeon).", "Together these used 6.6 vCPU-minutes."]}}